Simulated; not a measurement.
{"material": "Nb(110) on Sr₂TiO₄(001) (K₂NiF₄ structure)", "family": "metal films on oxides and halides", "design": {"metal": "Nb(110)", "substrate": "Sr2TiO4(001)"}, "interface": "Nb(110) on Sr₂TiO₄(001) (K₂NiF₄ structure)", "metal_structure": "bcc", "model": "A clean film on a clean face, at 0 K. It is strained to a common cell with at least six of its atoms to a layer, and never to a smaller one or a multiple of that, even where the two lattices match, so it usually meets the face at many different sites. The work of adhesion is the work to part them, or twice the metal's surface energy if that is less. The contact angle follows from it by the Young–Dupré equation.", "method": "r²SCAN+rVV10 with PAW at 450 eV, in the DFT code. The learned potential PET-MAD searched for the face's reconstruction and the film's placing, and DFT relaxed the lowest that it found, with the ceramic's lower half held and the film's outer layers rigid. There is no dipole correction. Each material's crystal and surface energy, and an insulator's band edges, were calculated once beforehand, and aren't among this design's timed runs.", "check_against_measurements": {"summary": "The work of adhesion was compared with published wetting, mostly read at second hand (Harding 1970, Ogino 1973, Li 1992, Gladkikh 2015, and others). Nearly all is of liquid drops, whose works were divided by 0.78, the median ratio of the liquids' measured tensions to the calculated surface energies. On 46 pairs, changes were 0.73 J/m² off, against 0.84 for predicting none, but changes of substrate alone were no better than predicting none, and Fe, Co and Ni on silica came out about 1 J/m² too low. So the least change is supported only for a change of metal. A single contact angle, fitted to all pairs, does better, at 0.60. Pairs that reacted in the laboratory were left out, though some are allowed here, such as Ti on MgO. The angle was not scored, and the height and the barrier are unchecked. Three pairs that were found later, on Y₂O₃ and BaTiO₃, were missed by 0.4 to 0.6 J/m², and leave those figures nearly as they are. Only 16 of the listed crystals were compared, so the rest are unchecked, as are films of Sb, Bi and compounds.", "properties": {"work of adhesion": {"bar": "missed, with an error in a change of 0.73 J/m² where at most 0.45 was allowed, and 73% of signs right where 80% were needed", "least_change_taken_as_resolved": "0.8 J/m²"}}, "failed": {"a work of adhesion's change between two substrates": "an error in a change of 0.68 J/m², against a bar of 0.45 and 0.60 for predicting no change"}}, "warnings": ["A barrier below about 1 eV may be no barrier at all, since r²SCAN's Fermi level stops near its own conduction edge, which lies up to 0.8 eV below HSE06's.", "There is no Hubbard U, and no spin unless the metal is a magnet, so electrons that pass to the oxide's cations are poorly described."], "caution": "Some of these results are doubtful; see the notes after them.", "work_of_adhesion_J_per_m2": 1.37, "work_to_part_J_per_m2": 1.37, "work_to_part_before_sides_relax_J_per_m2": 3.17, "work_to_part_by_PET_MAD_J_per_m2": 1.05, "given_back_as_sides_relax_J_per_m2": {"film": 1.4, "ceramic": 0.41}, "contact_angle_degrees": 117, "metal_surface_energy_J_per_m2": 2.48, "ceramic_surface_energy_mean_of_both_faces_J_per_m2": 0.91, "first_layer_above_highest_ceramic_atom_angstrom": 2.39, "first_layer_to_nearest_ceramic_atom": {"Nb–O": {"least_angstrom": 2.0, "mean_angstrom": 2.89, "film_atoms": 10, "film_atoms_near_the_least": 5, "near_means_within_angstrom": 0.35}, "Nb–Sr": {"least_angstrom": 3.16, "mean_angstrom": 3.32, "film_atoms": 10, "film_atoms_near_the_least": 10, "near_means_within_angstrom": 0.35}, "Nb–Ti": {"least_angstrom": 4.16, "mean_angstrom": 4.87, "film_atoms": 10, "film_atoms_near_the_least": 5, "near_means_within_angstrom": 0.35}}, "in_the_top_angstrom_of_a_cell_of_the_bare_face": "1 O and 1 Sr", "area_angstrom2": 75.1, "film_principal_strains": [0.0054, -0.0276], "angle_as_laid_between_film_shortest_in_plane_bond_and_face_shortest_repeat_degrees": 15.9, "k_mesh": [5, 2, 1], "electron_barrier_with_HSE06_edges_eV": -0.31, "ceramic_HSE06_gap_on_its_mesh_eV": 3.54, "barrier_range_over_the_middle_atoms_eV": 0.92, "barrier_definition": "The bulk's HSE06 conduction edge, lined up on the electrostatic potential at the slab's middle atoms, less the slab's r²SCAN+rVV10 Fermi level. The range is the span of those atoms' line-ups. That span is between single sites of a thin, relaxed slab, and isn't the mean's error. In 173 test designs the innermost atoms alone moved the mean by at most about 0.25 eV.", "bulk_HSE06_and_r2SCAN_edges_seconds_on_16_CPUs": 85, "crystals": ["Sr₂TiO₄ is indexed in I4/mmm, with a = 3.875 Å, c = 12.558 Å, as DFT relaxed it. It started from the Crystallography Open Database's entry 1517788, which PET-MAD relaxed first."], "structure_relaxed_by_PET_MAD": {"cell_angstrom": [[3.875, 3.875, 0.0], [-7.75, 11.625, 0.0], [0.0, 0.0, 31.156]], "elements": ["O", "O", "O", "O", "O", "Sr", "Sr", "Sr", "Sr", "Sr", "Ti", "Ti", "Ti", "Ti", "Ti", "O", "O", "O", "O", "O", "O", "O", "O", "O", "O", "Sr", "Sr", "Sr", "Sr", "Sr", "O", "O", "O", "O", "O", "O", "O", "O", "O", "O", "Sr", "Sr", "Sr", "Sr", "Sr", "Ti", "Ti", "Ti", "Ti", "Ti", "O", "O", "O", "O", "O", "O", "O", "O", "O", "O", "Sr", "Sr", "Sr", "Sr", "Sr", "O", "O", "O", "O", "O", "Nb", "Nb", "Nb", "Nb", "Nb", "Nb", "Nb", "Nb", "Nb", "Nb", "Nb", "Nb", "Nb", "Nb", "Nb", "Nb", "Nb", "Nb", "Nb", "Nb", "Nb", "Nb", "Nb", "Nb", "Nb", "Nb", "Nb", "Nb", "Nb", "Nb", "Nb", "Nb", "Nb", "Nb", "Nb", "Nb", "Nb", "Nb", "Nb", "Nb"], "positions_angstrom": [[-3.874, 7.753, 5.5], [-3.874, 11.628, 5.5], [0.001, 0.003, 5.5], [0.001, 3.878, 5.5], [0.001, 7.753, 5.5], [-1.941, 9.684, 5.659], [-5.816, 9.684, 5.659], [-5.816, 13.558, 5.659], [1.934, 5.809, 5.659], [-1.941, 5.809, 5.659], [-3.876, 7.748, 7.447], [-3.876, 11.623, 7.447], [-3.876, 15.498, 7.447], [-0.001, 3.873, 7.447], [-0.001, 7.748, 7.447], [-1.939, 7.747, 7.456], [-1.939, 11.622, 7.456], [-5.814, 11.622, 7.456], [1.936, 3.872, 7.456], [-1.939, 3.872, 7.456], [-3.879, 9.686, 7.457], [-3.879, 13.561, 7.457], [-0.004, 1.936, 7.457], [-0.004, 5.811, 7.457], [-0.004, 9.686, 7.457], [-1.938, 9.687, 9.307], [-5.812, 9.687, 9.307], [1.938, 1.938, 9.307], [1.938, 5.812, 9.307], [-1.938, 5.812, 9.307], [-3.875, 7.75, 9.466], [-3.875, 11.625, 9.466], [0.0, 0.0, 9.466], [0.0, 3.875, 9.466], [0.0, 7.75, 9.466], [-1.933, 9.684, 11.826], [-5.819, 9.694, 11.83], [1.964, 1.958, 11.831], [1.926, 5.829, 11.833], [-1.954, 5.78, 11.836], [-3.893, 7.739, 11.919], [-3.865, 11.646, 11.924], [0.015, 0.014, 11.923], [0.002, 3.876, 11.923], [-0.008, 7.732, 11.925], [-1.964, 9.657, 13.739], [-5.787, 9.72, 13.755], [1.961, 1.974, 13.756], [1.942, 5.814, 13.755], [-1.967, 5.787, 13.753], [-3.871, 9.69, 13.775], [-3.848, 13.605, 13.847], [0.016, 1.96, 13.815], [-0.014, 5.803, 13.853], [-0.03, 9.649, 13.836], [-1.969, 7.722, 13.8], [-1.938, 11.62, 13.856], [-5.77, 11.662, 13.825], [1.954, 3.897, 13.799], [-1.952, 3.864, 13.844], [-3.92, 7.685, 15.557], [-3.801, 11.704, 15.585], [3.933, 3.927, 15.578], [-0.007, 3.886, 15.578], [-0.044, 7.696, 15.59], [-2.068, 9.527, 15.94], [-5.691, 9.787, 15.869], [-5.782, 13.698, 15.922], [1.99, 5.776, 15.913], [-2.045, 5.782, 15.924], [3.681, 7.881, 18.775], [2.064, 5.713, 17.928], [5.85, 6.103, 17.953], [1.7, 9.625, 17.939], [3.906, 11.305, 18.794], [-1.558, 13.786, 17.861], [-0.631, 11.231, 18.774], [1.628, 13.215, 17.945], [-3.447, 15.592, 18.8], [0.207, 16.036, 18.779], [4.985, 8.751, 20.915], [4.097, 5.931, 20.874], [3.238, 3.069, 20.972], [2.632, 10.192, 20.927], [1.854, 7.546, 20.895], [1.102, 14.513, 20.904], [0.41, 11.88, 20.998], [-0.443, 9.162, 20.868], [-1.409, 15.932, 20.907], [-2.07, 13.278, 20.87], [3.377, 8.091, 23.326], [2.602, 5.378, 23.326], [5.702, 6.54, 23.326], [1.052, 9.64, 23.326], [4.152, 10.803, 23.326], [-0.498, 13.903, 23.326], [-1.273, 11.19, 23.326], [1.827, 12.353, 23.326], [-2.823, 15.453, 23.326], [0.277, 16.615, 23.326], [4.927, 8.672, 25.656], [4.152, 5.959, 25.656], [3.377, 3.247, 25.656], [2.602, 10.222, 25.656], [1.827, 7.509, 25.656], [1.052, 14.484, 25.656], [0.277, 11.772, 25.656], [-0.498, 9.059, 25.656], [-1.273, 16.034, 25.656], [-2.048, 13.322, 25.656]]}, "structure_relaxed_by_DFT": {"cell_angstrom": [[3.875, 3.875, 0.0], [-7.75, 11.625, 0.0], [0.0, 0.0, 31.156]], "elements": ["O", "O", "O", "O", "O", "Sr", "Sr", "Sr", "Sr", "Sr", "Ti", "Ti", "Ti", "Ti", "Ti", "O", "O", "O", "O", "O", "O", "O", "O", "O", "O", "Sr", "Sr", "Sr", "Sr", "Sr", "O", "O", "O", "O", "O", "O", "O", "O", "O", "O", "Sr", "Sr", "Sr", "Sr", "Sr", "Ti", "Ti", "Ti", "Ti", "Ti", "O", "O", "O", "O", "O", "O", "O", "O", "O", "O", "Sr", "Sr", "Sr", "Sr", "Sr", "O", "O", "O", "O", "O", "Nb", "Nb", "Nb", "Nb", "Nb", "Nb", "Nb", "Nb", "Nb", "Nb", "Nb", "Nb", "Nb", "Nb", "Nb", "Nb", "Nb", "Nb", "Nb", "Nb", "Nb", "Nb", "Nb", "Nb", "Nb", "Nb", "Nb", "Nb", "Nb", "Nb", "Nb", "Nb", "Nb", "Nb", "Nb", "Nb", "Nb", "Nb", "Nb", "Nb"], "positions_angstrom": [[-3.874, 7.753, 5.5], [-3.874, 11.628, 5.5], [0.001, 0.003, 5.5], [0.001, 3.878, 5.5], [0.001, 7.753, 5.5], [-1.941, 9.684, 5.659], [-5.816, 9.684, 5.659], [-5.816, 13.558, 5.659], [1.934, 5.809, 5.659], [-1.941, 5.809, 5.659], [-3.876, 7.748, 7.447], [-3.876, 11.623, 7.447], [-3.876, 15.498, 7.447], [-0.001, 3.873, 7.447], [-0.001, 7.748, 7.447], [-1.939, 7.747, 7.456], [-1.939, 11.622, 7.456], [-5.814, 11.622, 7.456], [1.936, 3.872, 7.456], [-1.939, 3.872, 7.456], [-3.879, 9.686, 7.457], [-3.879, 13.561, 7.457], [-0.004, 1.936, 7.457], [-0.004, 5.811, 7.457], [-0.004, 9.686, 7.457], [-1.938, 9.687, 9.307], [-5.812, 9.687, 9.307], [1.938, 1.938, 9.307], [1.938, 5.812, 9.307], [-1.938, 5.812, 9.307], [-3.875, 7.75, 9.466], [-3.875, 11.625, 9.466], [0.0, 0.0, 9.466], [0.0, 3.875, 9.466], [0.0, 7.75, 9.466], [-1.931, 9.682, 11.78], [-5.817, 9.688, 11.788], [1.968, 1.954, 11.794], [1.928, 5.824, 11.794], [-1.959, 5.784, 11.797], [-3.889, 7.728, 11.916], [-3.869, 11.652, 11.922], [0.011, 0.017, 11.925], [0.001, 3.875, 11.927], [-0.003, 7.723, 11.926], [-1.963, 9.652, 13.676], [-5.783, 9.716, 13.698], [1.959, 1.969, 13.719], [1.943, 5.81, 13.714], [-1.966, 5.783, 13.715], [-3.87, 9.685, 13.731], [-3.843, 13.603, 13.805], [0.016, 1.951, 13.778], [-0.016, 5.8, 13.809], [-0.036, 9.64, 13.794], [-1.977, 7.722, 13.765], [-1.942, 11.616, 13.811], [-5.767, 11.653, 13.78], [1.951, 3.892, 13.764], [-1.951, 3.86, 13.795], [-3.933, 7.675, 15.507], [-3.809, 11.708, 15.534], [3.938, 3.911, 15.538], [-0.012, 3.89, 15.542], [-0.042, 7.685, 15.558], [-2.077, 9.529, 15.906], [-5.667, 9.784, 15.842], [-5.771, 13.671, 15.866], [1.982, 5.786, 15.867], [-2.05, 5.766, 15.872], [3.713, 7.893, 18.697], [2.086, 5.716, 17.889], [5.837, 6.088, 17.905], [1.671, 9.603, 17.901], [3.851, 11.263, 18.727], [-1.509, 13.833, 17.831], [-0.621, 11.241, 18.714], [1.626, 13.177, 17.886], [-3.489, 15.57, 18.721], [0.265, 16.097, 18.721], [4.97, 8.748, 20.84], [4.098, 5.944, 20.761], [3.247, 3.106, 20.911], [2.619, 10.197, 20.87], [1.853, 7.538, 20.815], [1.075, 14.507, 20.792], [0.395, 11.869, 20.909], [-0.445, 9.149, 20.764], [-1.395, 15.971, 20.821], [-2.051, 13.29, 20.802], [3.379, 8.089, 23.197], [2.604, 5.377, 23.197], [5.704, 6.54, 23.197], [1.054, 9.64, 23.197], [4.154, 10.802, 23.197], [-0.496, 13.902, 23.197], [-1.271, 11.19, 23.197], [1.829, 12.352, 23.197], [-2.821, 15.452, 23.197], [0.279, 16.614, 23.197], [4.929, 8.671, 25.527], [4.154, 5.958, 25.527], [3.379, 3.246, 25.527], [2.604, 10.221, 25.527], [1.829, 7.508, 25.527], [1.054, 14.483, 25.527], [0.279, 11.771, 25.527], [-0.496, 9.058, 25.527], [-1.271, 16.033, 25.527], [-2.046, 13.321, 25.527]]}, "notes_on_the_results": {"known_limit": "The size of a negative barrier is unsure. Such a value says only that this method finds no barrier, with r²SCAN+rVV10's Fermi level above even HSE06's bulk conduction edge. Electrons can then enter the ceramic and bend its bands over 1 to 3 nm, so the value depends on the depth at which it's read, which here is the middle of a thin slab. On TiO₂ and titanates, and less so on NaTaO₃ and WO₃, a negative value may come more from the line-up than from bending, as it depends on which atoms place the edge. Which atoms place the edge correctly wasn't established.", "warnings": ["The first layer's atoms have moved sideways against one another by 0.6 Å in rms, so that layer has turned or rearranged under the rest of the film, and the results are for that structure. In PET-MAD this placing takes 1.05 J/m² to part, against a median of 1.05 for all 16."]}, "run_times": ["search of a film's placings with PET-MAD (110 atoms): 57 s on 16 vCPUs (Intel Xeon).", "r²SCAN+rVV10 relaxation of a slab, 5 runs (40 to 110 atoms): 74 to 932 s each on 16 vCPUs (AMD EPYC, Intel Xeon).", "r²SCAN+rVV10 levels of a slab (110 atoms): 105 s on 16 vCPUs (AMD EPYC)."]}